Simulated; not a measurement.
{"film": "amorphous In–Ga–Zn oxide (In:Ga:Zn = 2:1:2)", "defect": "one added H", "series": "Added H atoms in amorphous In–Ga–Zn oxide (In:Ga:Zn = 2:1:2), from site to site", "method": "Plane-wave PAW DFT in our DFT code, at the one k-point (¼, ¼, ¼) and at the film's own fixed lattice. r²SCAN found the structures, with the middle of a smooth cutoff at 330 eV in the searches and then at 540 eV. HSE06, DD-PBE0 and HISS are single points at those structures, at 510 eV. DD-PBE0 has 1/ε∞ = 0.265 of exact exchange, by the film's calculated ε∞, and HISS is a double range-separated hybrid. An even number of electrons was relaxed without spin, and then tested for a lower magnetic state in r²SCAN, but in the hybrids only at saddles with a narrow gap. \"HSE06, relaxed\" is no single point, but has each structure converged again in HSE06. At each charge DFT relaxed starting structures about the site, and for a full shell that stayed there a learned potential proposed more. The lowest form at the site was taken, which needn't be the lowest in the cell. Where hops were searched, it then settled, step by step, into any lower minimum that it reaches with its electrons kept, either over less than 0.2 eV or, if that minimum is no hop away, by a way no higher than its lowest hop. Values are for the settled form unless they say otherwise. H was searched throughout one sphere, of radius 3.5 Å about an O, so its forms lie at different places. At +1 it's a hydroxyl. At −1 it was searched as H⁻ on metal, and separately as a hydroxyl beside two electrons that metals trap within 4.2 Å of the H, and a level takes the lower of those in each method unless it says otherwise. That second search mostly began by drawing two metals together as the O between them made way. It had no learned potential, hops or settling, so how fast its form arises is unknown, and charge 0 wasn't started from it. A hop moves an O or H by over 1.5 Å to another site, or changes what an H is bonded to. It keeps any trapped electrons at every minimum and saddle on its way, and in r²SCAN has a barrier back of at least 0.15 eV. Its barrier is r²SCAN's highest saddle over the start, with no zero-point energy or correction for images. Where it has several, those within 0.1 eV of that one were tested too, and some lower ones, as where its prefactor is large. Its rate adds the waiting time over any of them that lengthens the wait by a quarter or more in some method. An untested one may still be the slowest. A rate is along that one way, and counts no time in any minimum but the start. A hop's end may fall further. A single hop may be undone, so these aren't the activation energies of diffusion. Climbing-image nudged elastic bands (NEBs) ran towards the likeliest neighbouring minima. A saddle was sought at each hump, and any that converged was relaxed down both sides, until saddles, or NEBs with no hump, joined the two ends, or a few rounds had run. The lowest hops found are given, with each sort of end in turn. Rates are from harmonic transition-state theory with quantum modes and no thermal expansion, times Skodje and Truhlar's tunnelling factor for a parabolic barrier. A prefactor is one saddle's rate divided by exp(−barrier/kT), so it includes the zero-point energy, which the barrier leaves out. Every method's rate has r²SCAN's prefactor, in which any other mode within 15 cm⁻¹ of zero counts as 15. The modes are the whole cell's, at the lower cutoff. Structures and charges are r²SCAN's. In, Ga and Zn count as bonded to O within 2.65, 2.35 and 2.5 Å, and to H within 2.45, 2.2 and 2.25. A bond to O is broken or made if it passes that by 0.15 Å on both sides. Coordinates are in Å from the O, the vacant site, the H or the middle of two H.", "film's_making": "The film is modelled by 7 cubic, periodic and stoichiometric cells of 161 atoms, with no surface and no hydrogen of their own. A learned potential cooled each from a melt, at 10 K/ps from 1,900 to 700 K, at no pressure. 1 more of this film's cells was dropped for beginning to crystallise. r²SCAN relaxed the cells to zero pressure, though a cube keeps a shear stress of about 1 GPa, and aged them: it put a vacancy (neutral, and +2) or a proton at each O, or a hydride beside each metal atom, relaxed, undid that and relaxed again, and kept any form that was over 0.04 eV lower with no O–O or metal–metal bond. A wider search can still find lower ones. A sputtered or ALD film isn't made so, and its structure may differ.", "known_errors": "At 34 sites r²SCAN's search was repeated with twice the effort and another seed. Of their 50 lowest barriers, 37 stayed within 0.05 eV. The rest moved by a median of 24%, and three several-fold, mostly as the defect began in another form. At the full cutoff and with opposite finite differences, 12 hops' r²SCAN prefactors moved by 0.08 of a decade (root mean square; 20%), but the harmonic approximation itself wasn't tested. Converged again in cells eight times as large, in r²SCAN at the lower cutoff, 61 barriers moved by 0.10 eV (root mean square; 12% of their mean), and most where the defect rearranges the film widely. Nine more had saddles whose filled level lay over r²SCAN's conduction edge or within 0.3 eV of it, and at least four of those ionised. Even with their electrons kept at the defect, the nine fell by 25% on average (17% in HSE06 at those structures), and two by over 75%. At the same structures, 31 r²SCAN barriers differed in VASP by 0.05 eV (root mean square; 6%). Against the RPA at the same structures, 36 barriers of defects with H were on average 12% lower in r²SCAN, and 7 to 8% in HSE06 and DD-PBE0, while HISS's scattered by 12%. For 24 of bare vacancies, the root mean square difference was 5% in HSE06 and DD-PBE0, 10% in r²SCAN and 14% in HISS. ", "lab_check": "We found no measurement of single hops in a film, or of H⁻'s, so only H⁺'s long-range diffusion was tested. For H⁺ in crystalline In₂O₃, HSE06's diffusivity at 450 °C was 6 times the measured one, within our bar of 30 times, but its activation energy was 44% (0.21 eV) too high, which misses our bar of 25%. In amorphous InGaZnO₄, HSE06's diffusivity (a geometric mean of eight cells) was off from four measured ones by a factor of 12 (from the logarithms' root mean square), within the bar of 30, being about 12 times too low at 100 °C and 19 times too high at 400. Its activation energy was 54% (0.44 eV) over the slope through those four, which misses the bar of 25%, and the other methods' were 46 to 68% over. The search was widened after the first comparison, in which HSE06 had a factor of 14 and 61%. The four are from one study, by way of a later paper's figure, of films rich in H whose ratio we took to be 1:1:1, and don't lie on one line: deuterium's slope up to 200 °C is 0.89 eV, and H's from 300 °C is 1.29. In crystalline ZnO, where we set no bar as measured slopes disagree, HSE06's diffusivity at 300 °C was about 85 times two measured ones, which traps may lower. Models of films' anneals and transistors' drift that were built on like calculations have missed their tests against measurements.", "cell": {"atoms": "In28 Ga14 Zn28 O91", "side_Å": 12.69, "film's_density_g/cm³": 6.03}, "site": "cell 7, site 159, an O that was chosen at random, apart from its cell's others", "charges": [{"charge": "+1", "start": {"hydrogen_is": "a hydroxyl", "hydrogen": [{"nearest_O_Å": 0.979, "next_O_Å": 1.86, "between_those_O_Å": 2.77, "nearest_O's_metals": "In at 2.07 Å (6 O), In at 2.17 Å (5 O)", "Bader_charge_e": 0.6}]}, "search": "15 relaxations at neighbouring places, 24 NEBs and 27 saddles", "hops": [{"hop": "the proton moves to another O", "saddles_on_the_way": 2, "H_moves_Å": [2.63], "film's_change": {"furthest_move": "Zn by 1.36 Å", "move_over_0.5_Å": "1 Zn, 4 O and 2 In", "bonds_broken": "4 In–O and 2 Zn–O", "bonds_made": "3 In–O and 2 Zn–O"}, "saddle": {"its_unstable_mode_moves_most": "H", "hydrogen": [{"nearest_O_Å": 1.188, "next_O_Å": 1.28, "between_those_O_Å": 2.47, "nearest_O's_metals": "Zn at 1.95 Å (4 O), In at 2.16 Å (6 O), In at 2.39 Å (6 O)", "Bader_charge_e": 0.61}], "atoms_within_3.5_Å_of_the_moving_H_xyz": "H 0.00 0.00 0.00; O 1.03 -0.18 0.57; O -1.04 0.18 -0.74; In 2.00 1.36 -0.59; Zn 0.85 0.41 2.41; In -1.36 -2.03 -0.93; O -0.63 -2.45 0.99; O 1.34 0.46 -2.46; In -2.42 1.71 -0.23; In 1.46 -2.51 0.90; O 0.53 3.05 -0.12; In -0.57 1.24 -2.83; Ga 1.30 -1.36 -2.62; O 1.78 -2.44 -1.22; O -1.07 -0.25 3.08; O -0.55 -1.62 -2.79", "imaginary_wavenumber_cm⁻¹": 869}, "end": {"hydrogen_is": "a hydroxyl", "hydrogen": [{"nearest_O_Å": 1.013, "next_O_Å": 1.59, "between_those_O_Å": 2.59, "nearest_O's_metals": "Zn at 1.96 Å (4 O), In at 2.14 Å (6 O), In at 2.52 Å (7 O)", "Bader_charge_e": 0.62}]}, "end_over_the_start_eV": {"r²SCAN": 0.26, "HSE06": 0.36, "DD-PBE0": 0.39, "HISS": 0.58, "HSE06, relaxed": 0.33}, "barrier_eV": {"r²SCAN": 0.81, "HSE06": 0.98, "DD-PBE0": 1.01, "HISS": 1.22, "HSE06, relaxed": 0.96}, "barrier's_range_across_methods": {"eV": 0.41, "percent_of_their_mean": 41}, "zero-point_change_eV": -0.18, "rates": {"100 °C": {"prefactor_THz": 42000.0, "log10_of_the_rate_per_second": {"r²SCAN": 5.6, "HSE06": 3.3, "DD-PBE0": 2.9, "HISS": 0.1, "HSE06, relaxed": 3.6}, "range_in_decades": 5.5, "H's_rate_over_D's": 4.7}, "250 °C": {"prefactor_THz": 9900.0, "log10_of_the_rate_per_second": {"r²SCAN": 8.1, "HSE06": 6.5, "DD-PBE0": 6.2, "HISS": 4.2, "HSE06, relaxed": 6.7}, "range_in_decades": 3.9, "H's_rate_over_D's": 3.0}, "400 °C": {"prefactor_THz": 4800.0, "log10_of_the_rate_per_second": {"r²SCAN": 9.6, "HSE06": 8.3, "DD-PBE0": 8.1, "HISS": 6.5, "HSE06, relaxed": 8.5}, "range_in_decades": 3.1, "H's_rate_over_D's": 2.3}}, "notes": ["Its prefactor is unusually large, as the modes are much softer at the saddle. The harmonic rate may be too high, or another of its saddles may limit it."]}, {"hop": "the proton moves to another O", "saddles_on_the_way": 2, "H_moves_Å": [3.19], "film's_change": {"furthest_move": "In by 1.06 Å", "move_over_0.5_Å": "1 In", "bonds_broken": "1 In–O", "bonds_made": "1 In–O"}, "saddle": {"its_unstable_mode_moves_most": "H", "hydrogen": [{"nearest_O_Å": 1.163, "next_O_Å": 1.34, "between_those_O_Å": 2.48, "nearest_O's_metals": "In at 2.13 Å (6 O), In at 2.23 Å (4 O), In at 2.25 Å (5 O)", "Bader_charge_e": 0.59}], "atoms_within_3.5_Å_of_the_moving_H_xyz": "H 0.00 0.00 0.00; O -0.66 -0.86 -0.42; O 0.67 1.14 0.18; In -2.29 0.42 0.07; In 2.42 -0.27 -0.18; In -0.21 -0.11 -2.49; O -1.41 1.57 -1.57; O -1.75 0.70 2.13; O 1.69 -1.04 -2.05; Ga -0.20 2.83 -0.85; O 1.99 -1.91 1.22; In -0.05 2.32 2.16; In -0.93 -3.07 -0.46; Zn 1.24 -1.20 2.84; O 0.77 0.67 3.24", "imaginary_wavenumber_cm⁻¹": 933}, "end": {"hydrogen_is": "a hydroxyl", "hydrogen": [{"nearest_O_Å": 0.982, "next_O_Å": 1.88, "between_those_O_Å": 2.78, "nearest_O's_metals": "Ga at 2.22 Å (5 O), In at 2.38 Å (6 O), In at 2.45 Å (6 O), In at 2.60 Å (6 O)", "Bader_charge_e": 0.58}]}, "end_over_the_start_eV": {"r²SCAN": 0.48, "HSE06": 0.48, "DD-PBE0": 0.48, "HISS": 0.49, "HSE06, relaxed": 0.44}, "barrier_eV": {"r²SCAN": 0.91, "HSE06": 0.97, "DD-PBE0": 0.99, "HISS": 1.11, "HSE06, relaxed": 0.97}, "barrier's_range_across_methods": {"eV": 0.19, "percent_of_their_mean": 20}, "zero-point_change_eV": -0.13, "rates": {"100 °C": {"prefactor_THz": 1600.0, "log10_of_the_rate_per_second": {"r²SCAN": 2.9, "HSE06": 2.0, "DD-PBE0": 1.8, "HISS": 0.2, "HSE06, relaxed": 2.1}, "range_in_decades": 2.6, "H's_rate_over_D's": 4.6}, "250 °C": {"prefactor_THz": 440.0, "log10_of_the_rate_per_second": {"r²SCAN": 5.8, "HSE06": 5.3, "DD-PBE0": 5.1, "HISS": 4.0, "HSE06, relaxed": 5.3}, "range_in_decades": 1.9, "H's_rate_over_D's": 2.9}, "400 °C": {"prefactor_THz": 230.0, "log10_of_the_rate_per_second": {"r²SCAN": 7.5, "HSE06": 7.1, "DD-PBE0": 6.9, "HISS": 6.1, "HSE06, relaxed": 7.1}, "range_in_decades": 1.5, "H's_rate_over_D's": 2.3}}}, {"hop": "the proton moves to another O", "saddles_on_the_way": 1, "H_moves_Å": [1.55], "film's_change": {"furthest_move": "In by 0.83 Å", "move_over_0.5_Å": "3 In, 2 O and 1 Zn", "bonds_broken": "4 In–O", "bonds_made": "3 In–O and 1 Zn–O"}, "saddle": {"its_unstable_mode_moves_most": "H", "hydrogen": [{"nearest_O_Å": 1.235, "next_O_Å": 1.25, "between_those_O_Å": 2.44, "nearest_O's_metals": "Ga at 1.87 Å (4 O), Zn at 1.93 Å (4 O), In at 2.54 Å (6 O)", "Bader_charge_e": 0.59}], "atoms_within_3.5_Å_of_the_moving_H_xyz": "H 0.00 0.00 0.00; O -1.01 0.66 -0.26; O 1.12 -0.27 0.47; In 0.50 1.38 1.64; Zn -1.00 0.50 -2.19; Ga -2.38 0.23 0.94; In 2.30 0.80 -1.07; O -1.17 0.20 2.43; O 1.35 2.42 0.02; O 0.91 0.66 -2.54; O -0.51 -2.59 1.09; In 1.47 -2.43 0.84; O -1.27 -1.44 -2.39; In -1.54 -2.77 -0.72; O -3.02 -1.42 0.31; O 2.40 -2.24 -0.97", "imaginary_wavenumber_cm⁻¹": 1069}, "end": {"hydrogen_is": "a hydroxyl", "hydrogen": [{"nearest_O_Å": 0.984, "next_O_Å": 2.0, "between_those_O_Å": 2.89, "nearest_O's_metals": "Ga at 1.93 Å (4 O), Zn at 1.98 Å (4 O)", "Bader_charge_e": 0.58}]}, "end_over_the_start_eV": {"r²SCAN": 0.77, "HSE06": 0.77, "DD-PBE0": 0.78, "HISS": 0.82, "HSE06, relaxed": 0.73}, "barrier_eV": {"r²SCAN": 1.06, "HSE06": 1.12, "DD-PBE0": 1.14, "HISS": 1.26, "HSE06, relaxed": 1.1}, "barrier's_range_across_methods": {"eV": 0.2, "percent_of_their_mean": 18}, "zero-point_change_eV": -0.13, "rates": {"100 °C": {"prefactor_THz": 1900.0, "log10_of_the_rate_per_second": {"r²SCAN": 0.9, "HSE06": 0.1, "DD-PBE0": -0.1, "HISS": -1.8, "HSE06, relaxed": 0.4}, "range_in_decades": 2.7, "H's_rate_over_D's": 5.0}, "250 °C": {"prefactor_THz": 490.0, "log10_of_the_rate_per_second": {"r²SCAN": 4.5, "HSE06": 3.9, "DD-PBE0": 3.7, "HISS": 2.5, "HSE06, relaxed": 4.1}, "range_in_decades": 1.9, "H's_rate_over_D's": 3.1}, "400 °C": {"prefactor_THz": 250.0, "log10_of_the_rate_per_second": {"r²SCAN": 6.5, "HSE06": 6.0, "DD-PBE0": 5.9, "HISS": 4.9, "HSE06, relaxed": 6.2}, "range_in_decades": 1.5, "H's_rate_over_D's": 2.4}}}]}, {"charge": "−1", "start": {"hydrogen_is": "H on metal", "hydrogen": [{"nearest_O_Å": 2.544, "its_metals": "Zn at 1.70 Å (4 O), Zn at 1.83 Å (4 O)", "Bader_charge_e": -0.45}]}, "search": "40 relaxations at neighbouring places, 17 NEBs and 24 saddles", "ionising": "It can give electrons to the conduction band, as it becomes a hydroxyl. In r²SCAN the lowest such way found has its top 1.05 eV over the start. That is only an upper bound, and has no rate, since the band lies well over its true edge at this k-point.", "hops": [{"hop": "H moves among the metals", "saddles_on_the_way": 1, "H_moves_Å": [3.08], "film's_change": {"furthest_move": "Zn by 1.01 Å", "move_over_0.5_Å": "1 Zn and 2 O", "bonds_broken": "1 In–O and 1 Zn–O", "bonds_made": "1 In–O, 1 Ga–O and 1 Zn–O"}, "saddle": {"its_unstable_mode_moves_most": "H", "hydrogen": [{"nearest_O_Å": 2.679, "its_metals": "Zn at 1.96 Å (4 O)", "Bader_charge_e": -0.49}], "atoms_within_3.5_Å_of_the_moving_H_xyz": "H 0.00 0.00 0.00; Zn 1.83 -0.60 -0.35; In -1.47 1.66 1.47; O 2.19 -0.10 1.54; O -1.67 -2.16 -0.70; O 1.73 0.22 -2.30; Ga 0.91 -0.87 2.63; O -0.50 0.32 2.89; O 0.33 2.64 1.44; In -1.67 -2.32 1.29; Zn -2.44 -0.90 -1.83; O -0.26 2.72 -1.63; O 0.33 -2.50 1.95; O 1.86 -2.58 -0.65; Ga 1.05 1.97 -2.62; O 2.24 2.57 -0.71", "imaginary_wavenumber_cm⁻¹": 387}, "end": {"hydrogen_is": "H on metal", "hydrogen": [{"nearest_O_Å": 2.582, "its_metals": "In at 1.80 Å (5 O)", "Bader_charge_e": -0.44}]}, "end_over_the_start_eV": {"r²SCAN": -0.7, "HSE06": -0.67, "DD-PBE0": -0.66, "HISS": -0.53, "HSE06, relaxed": -0.67}, "barrier_eV": {"r²SCAN": 0.48, "HSE06": 0.63, "DD-PBE0": 0.65, "HISS": 0.95, "HSE06, relaxed": 0.63}, "barrier's_range_across_methods": {"eV": 0.47, "percent_of_their_mean": 71}, "zero-point_change_eV": -0.18, "rates": {"100 °C": {"prefactor_THz": 34000.0, "log10_of_the_rate_per_second": {"r²SCAN": 10.1, "HSE06": 8.1, "DD-PBE0": 7.7, "HISS": 3.7, "HSE06, relaxed": 8.1}, "range_in_decades": 6.4, "H's_rate_over_D's": 2.1}, "250 °C": {"prefactor_THz": 14000.0, "log10_of_the_rate_per_second": {"r²SCAN": 11.5, "HSE06": 10.1, "DD-PBE0": 9.8, "HISS": 7.0, "HSE06, relaxed": 10.1}, "range_in_decades": 4.6, "H's_rate_over_D's": 1.7}, "400 °C": {"prefactor_THz": 9200.0, "log10_of_the_rate_per_second": {"r²SCAN": 12.4, "HSE06": 11.3, "DD-PBE0": 11.1, "HISS": 8.8, "HSE06, relaxed": 11.3}, "range_in_decades": 3.6, "H's_rate_over_D's": 1.5}}, "notes": ["Its prefactor is unusually large, as the modes are much softer at the saddle. The harmonic rate may be too high."]}, {"hop": "H moves among the metals", "saddles_on_the_way": 2, "H_moves_Å": [2.79], "film's_change": {"furthest_move": "Zn by 1.56 Å", "move_over_0.5_Å": "1 Zn, 4 O and 1 In", "bonds_broken": "3 In–O and 1 Zn–O", "bonds_made": "4 In–O, 1 Ga–O and 2 Zn–O"}, "saddle": {"its_unstable_mode_moves_most": "H", "hydrogen": [{"nearest_O_Å": 2.592, "its_metals": "Zn at 1.59 Å (3 O)", "Bader_charge_e": -0.38}], "atoms_within_3.5_Å_of_the_moving_H_xyz": "H 0.00 0.00 0.00; Zn 1.15 -1.06 -0.26; O 1.44 -1.36 1.68; O 0.63 -0.09 -2.61; O 1.07 2.29 -0.94; In 1.67 1.94 0.99; O -0.93 2.32 1.27; Ga -0.14 -1.44 2.59; O -1.54 -0.18 2.54; O -1.43 2.28 -1.80; O 0.94 -3.01 -0.73; Ga -0.12 1.59 -2.86; O 3.03 -0.94 -0.90; In -2.75 1.47 1.41", "imaginary_wavenumber_cm⁻¹": 196}, "end": {"hydrogen_is": "H on metal", "hydrogen": [{"nearest_O_Å": 2.471, "its_metals": "Zn at 1.65 Å (3 O), In at 1.93 Å (5 O)", "Bader_charge_e": -0.41}]}, "end_over_the_start_eV": {"r²SCAN": 0.57, "HSE06": 0.72, "DD-PBE0": 0.75, "HISS": 1.03}, "barrier_eV": {"r²SCAN": 0.74, "HSE06": 0.9, "DD-PBE0": 0.92, "HISS": 1.18, "HSE06, relaxed": 0.88}, "barrier's_range_across_methods": {"eV": 0.45, "percent_of_their_mean": 48}, "zero-point_change_eV": -0.09, "rates": {"100 °C": {"prefactor_THz": 1500.0, "log10_of_the_rate_per_second": {"HSE06": 3.0, "DD-PBE0": 2.7, "HISS": -0.8, "HSE06, relaxed": 3.3}, "range_in_decades": 4.1, "H's_rate_over_D's": 1.2}, "250 °C": {"prefactor_THz": 1200.0, "log10_of_the_rate_per_second": {"HSE06": 6.4, "DD-PBE0": 6.2, "HISS": 3.7, "HSE06, relaxed": 6.6}, "range_in_decades": 2.9, "H's_rate_over_D's": 1.2}, "400 °C": {"prefactor_THz": 1000.0, "log10_of_the_rate_per_second": {"HSE06": 8.3, "DD-PBE0": 8.1, "HISS": 6.1, "HSE06, relaxed": 8.4}, "range_in_decades": 2.3, "H's_rate_over_D's": 1.2}}, "notes": ["At the saddle, in r²SCAN, the highest filled level lies over the conduction edge or within 0.3 eV of it, so in a larger cell the band may take its electrons.", "At the end, relaxing in HSE06 led to another structure, with a move of 0.6 Å, so that has no value.", "Its prefactor is unusually large, as the modes are much softer at the saddle. The harmonic rate may be too high, or another of its saddles may limit it."]}]}], "note_on_the_runs": "A run of rough relaxations has up to four, with the time of all and the steps of the longest.", "run_times": ["rough r²SCAN relaxations of a search, in our DFT code, 15 runs (162 atoms): 116 to 641 s each on 8 vCPUs (AMD EPYC).", "rough r²SCAN bands, with their saddles and descents, in our DFT code, 41 runs (162 atoms): 78 to 2,833 s each on 8 vCPUs (AMD EPYC, Intel Xeon).", "r²SCAN saddle search and single point, in our DFT code, 6 runs (162 atoms): 175 to 475 s each on 8 vCPUs (AMD EPYC).", "single points in HSE06, DD-PBE0, HISS, with the search for lower states, in our DFT code (162 atoms): 44 s on one H100.", "HSE06 saddle search and single point, in our DFT code, 5 runs (162 atoms): 25 to 36 s each on one H200.", "r²SCAN relaxation and single point, in our DFT code, 5 runs (162 atoms): 159 to 262 s each on 8 vCPUs (AMD EPYC, Intel Xeon).", "single points in HSE06, DD-PBE0, HISS, with the search for lower states, in our DFT code, 9 runs (162 atoms): 35 to 89 s each on one H200.", "HSE06 relaxation and single point, in our DFT code, 5 runs (162 atoms): 20 to 32 s each on one H200.", "the whole cell's rough r²SCAN force constants, by finite differences, in our DFT code, 7 runs (162 atoms): 156 to 189 s each on one H200."]}